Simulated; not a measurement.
{"property": "core-level binding energies and their shifts (XPS)", "surface": "bare Cu(111)", "species": "Si(nPr)(OMe)3 (trimethoxy(propyl)silane), adsorbed whole. 2 of its O are each bonded to 1 Cu of the surface.", "structure_from": "r²SCAN+rVV10 in our DFT code relaxed it, after a search with a learned potential. It's the lowest structure found in which the adsorbate stays whole, and its reactions, which may lead lower, weren't searched for. In that functional it lies at -1.29 eV from the clean slab and the free adsorbate.", "series": ["Core levels after adsorption of Si(nPr)(OMe)3 on the close-packed faces of bare metals, changing the metal", "Core levels after adsorption of Si(nPr)(OMe)3 on the metals, nitrides and oxides that meet in selective deposition, changing the surface"], "slab": "The slab was cut from the bulk crystal, with 4 atomic layers. The lowest 2 are held at the bulk's places. Its pattern was then repeated in a wider cell. Here its cell has 108 Cu, Si, 6 C, 16 H and 3 O in all, on 1.48 nm², which makes 0.67 of the added species per nm².", "definition": "A binding energy is the energy that takes one electron out of that atom's core shell, with the other electrons relaxed and the nuclei held, as in the main line of an X-ray photoelectron spectrum (XPS). It counts from the Fermi level. For a shift from a gas, the clean face's work function is added. A shift is this line less the other, so that a positive one is a higher binding energy. Its initial-state part is the change in the depth of the shell's Kohn–Sham level without a hole, and its final-state part is the rest, which is negative where the hole is better screened. Satellites, multiplets and vibrations are left out.", "method": "Plane-wave PAW DFT in VASP 6.6.1, in r²SCAN, RPBE and PBEsol, all on that one structure, with a cutoff of 450 eV, real-space projectors, Gaussian smearing of 0.15 eV, a shifted 3×3 mesh, and the Coulomb kernel cut off across the vacuum. The PAW files are Cu, Si_GW, C, H and O. Each energy is the difference of two self-consistent total energies, with and without the hole (ΔSCF). The hole is spherical and has no spin, and the rest of the core is frozen. The runs have no spin. The electron goes to the Fermi level. Our own classical correction, for a charge and its mirror image with the calculated dipole, takes out the repulsion of the hole's periodic images. Charges are Bader's, from critic2, and count the hole's own. They're only a rough guide to a shift, since a hole makes its atom's basin swell, and the border between two atoms of one element moves easily. So a species' gain of Bader electrons overstates what the hole draws from the slab, most of all where its atom is bonded to the surface. A bond here is a distance within about 0.4 Å of the sum of two covalent radii.", "scale": "The calculation gives only differences, so each functional is made to match one measured line of each element, which no shift depends on: Si 2p3/2 at 107.1 eV in SiH4 gas (our estimate from the 107.3 eV that Ozaki et al., 2016 give for Si 2p, which we take for the doublet's centre); O 1s at 539.9 eV in H2O gas (as given by Ozaki et al., 2016); C 1s at 290.84 eV in CH4 gas (as given by Wang and Chong, 2025); Cu 2p3/2 at 932.7 eV from the Fermi level in copper (as given by the X-Ray Data Booklet).", "known_errors": "Our lab check was on faces of metals, clean and with atoms or small molecules. r²SCAN missed 19 measured shifts of the substrate's own top atoms by 0.07 eV on average, or 20% of their mean size (RPBE by 0.06 eV and PBEsol by 0.06 eV), and by 0.1 at most, and had the right sign in 15 of the 15 of 0.2 eV or more. It missed 34 binding energies by 0.20 eV on average, or 0.05% (RPBE by 0.26 eV and PBEsol by 0.27 eV), and by 0.7 at most. In a change of those from one species or surface to another it missed by 0.29 eV, or 23% of the changes' mean size. That met our own marks. It had no case like this one, with such a species on this sort of substrate, so these values' errors may be larger. On the molecules by which we chose the PAW files, r²SCAN's shifts differed on average from those of all-electron PySCF, whose whole core relaxes, by 0.18 eV for Si (7%; 6 molecules; 0.11 eV in the final-state part alone), 0.03 eV for O (2%; 8 molecules; 0.05 eV in the final-state part alone), 0.05 eV for C (1%; 10 molecules; 0.03 eV in the final-state part alone) and 0.09 eV for Cu (16%; 3 molecules; 0.10 eV in the final-state part alone). In tests on Al, Cu or Ru, a line moved by 0.02 eV on average and 0.07 at most with the holes twice as far apart, at the same coverage (6 holes, in PBEsol); by 0.01 eV on average and 0.02 at most with a finer k-mesh (6 holes, in PBEsol); by 0.04 eV on average and 0.14 at most with a cutoff of 600 eV and exact projectors (6 holes, in r²SCAN). At the top of a tall species the holes' distance moved one by 0.11 eV. No thicker slab of a metal was tested. No shift of a surface species from a free molecule was checked against measurements, and such a one also has the error of the face's vacuum level. The lines are for this coverage, and include the field of the species in the other cells. In three PBEsol tests outside metals, a quarter of the coverage moved a line by 0.14 to 0.37 eV, or 14 to 27% of the species' change to the vacuum level. A line also depends on its structure: bonds 0.02 Å shorter moved one molecule's Hf 4f by 0.22 eV.", "substrate": {"about": "Its own lines are of a hole in a supercell of 64 atoms of the bulk crystal, at the slab's calculated lattice. The scales' crystals have lattices of their own, so even a pure metal's line can differ a little from the one that sets its scale.", "binding_energy_eV": {"Cu 2p3/2": {"r²SCAN": 932.8, "RPBE": 932.81, "PBEsol": 932.81}}, "clean_face's_work_function_eV": {"r²SCAN": 4.85, "RPBE": 4.61, "PBEsol": 4.92}, "work_function_with_the_species_in_r²SCAN_eV": 3.89}, "lines": [{"line": "Si 2p3/2", "atom": "Si1", "which_is": "Si in Si(nPr)(OMe)3, bonded to 3 O and C", "atoms_like_it_with_itself": 1, "bond_lengths_ang": {"O": [1.62, 1.66, 1.66], "C": [1.84]}, "height_over_the_clean_face's_outermost_heavy_atom_ang": 3.4, "binding_energy_eV": {"r²SCAN": 102.4, "RPBE": 102.32, "PBEsol": 102.15}, "shifts": [{"from": "free Si(nPr)(OMe)3's Si bonded to 3 O and C", "eV": {"r²SCAN": 0.12, "RPBE": -0.04, "PBEsol": 0.04}, "initial-state_part_in_r²SCAN_eV": 1.79, "final-state_part_in_r²SCAN_eV": -1.67}], "in_r²SCAN": {"bader_charge_without_and_with_the_hole_e": [3.08, 2.9], "species'_gain_of_bader_electrons_with_the_hole": 0.31, "correction_for_the_hole's_images_already_included_eV": -0.09}}, {"line": "O 1s", "atom": "O2", "which_is": "O in Si(nPr)(OMe)3, bonded to C and Si, and to Cu of the surface", "atoms_like_it_with_itself": 2, "bond_lengths_ang": {"C": [1.44], "Si": [1.66], "surface Cu": [2.24]}, "height_over_the_clean_face's_outermost_heavy_atom_ang": 2.3, "binding_energy_eV": {"r²SCAN": 532.8, "RPBE": 532.75, "PBEsol": 532.76}, "shifts": [{"from": "free Si(nPr)(OMe)3's O bonded to C and Si", "eV": {"r²SCAN": -0.16, "RPBE": -0.34, "PBEsol": -0.22}, "initial-state_part_in_r²SCAN_eV": 2.14, "final-state_part_in_r²SCAN_eV": -2.3}], "in_r²SCAN": {"bader_charge_without_and_with_the_hole_e": [-1.38, -0.82], "species'_gain_of_bader_electrons_with_the_hole": 0.3, "correction_for_the_hole's_images_already_included_eV": -0.05}}, {"line": "C 1s", "atom": "C3", "which_is": "C in Si(nPr)(OMe)3, bonded to 3 H and O", "atoms_like_it_with_itself": 3, "bond_lengths_ang": {"H": [1.09, 1.09, 1.09], "O": [1.44]}, "height_over_the_clean_face's_outermost_heavy_atom_ang": 2.9, "binding_energy_eV": {"r²SCAN": 286.59, "RPBE": 286.53, "PBEsol": 286.38}, "shifts": [{"from": "free Si(nPr)(OMe)3's C bonded to 3 H and O (the mean of 3 such atoms, at 292.16 eV in r²SCAN, which lie from 292.09 to 292.29)", "eV": {"r²SCAN": -0.72, "RPBE": -0.9, "PBEsol": -0.8}, "initial-state_part_in_r²SCAN_eV": 1.49, "final-state_part_in_r²SCAN_eV": -2.21}], "in_r²SCAN": {"bader_charge_without_and_with_the_hole_e": [0.41, -0.65], "species'_gain_of_bader_electrons_with_the_hole": 0.35, "range_of_the_like_atoms'_initial-state_shifts_from_this_one_eV": [-0.32, 0.01], "correction_for_the_hole's_images_already_included_eV": -0.05}}, {"line": "O 1s", "atom": "O4", "which_is": "O in Si(nPr)(OMe)3, bonded to C and Si", "atoms_like_it_with_itself": 1, "bond_lengths_ang": {"C": [1.43], "Si": [1.62]}, "height_over_the_clean_face's_outermost_heavy_atom_ang": 4.4, "binding_energy_eV": {"r²SCAN": 532.94, "RPBE": 532.91, "PBEsol": 532.89}, "shifts": [{"from": "free Si(nPr)(OMe)3's O bonded to C and Si", "eV": {"r²SCAN": 0.04, "RPBE": -0.12, "PBEsol": -0.04}, "initial-state_part_in_r²SCAN_eV": 1.54, "final-state_part_in_r²SCAN_eV": -1.5}], "in_r²SCAN": {"bader_charge_without_and_with_the_hole_e": [-1.39, -0.79], "species'_gain_of_bader_electrons_with_the_hole": 0.29, "correction_for_the_hole's_images_already_included_eV": -0.15}}, {"line": "C 1s", "atom": "C5", "which_is": "C in Si(nPr)(OMe)3, bonded to 2 H, C and Si", "atoms_like_it_with_itself": 1, "bond_lengths_ang": {"H": [1.1, 1.1], "C": [1.54], "Si": [1.84]}, "height_over_the_clean_face's_outermost_heavy_atom_ang": 4.3, "doubt": "With a hole in every cell the work function is under 2 eV, so the species probably draws too many electrons. In one such test, putting the holes twice as far apart cut those by 30%, and the line by 0.11 eV.", "binding_energy_eV": {"r²SCAN": 284.98, "RPBE": 285.05, "PBEsol": 284.94}, "shifts": [{"from": "free Si(nPr)(OMe)3's C bonded to 2 H, C and Si", "eV": {"r²SCAN": 0.05, "RPBE": -0.09, "PBEsol": -0.03}, "initial-state_part_in_r²SCAN_eV": 1.45, "final-state_part_in_r²SCAN_eV": -1.4}], "in_r²SCAN": {"bader_charge_without_and_with_the_hole_e": [-0.69, -1.37], "species'_gain_of_bader_electrons_with_the_hole": 0.27, "correction_for_the_hole's_images_already_included_eV": -0.18}}, {"line": "C 1s", "atom": "C6", "which_is": "C in Si(nPr)(OMe)3, bonded to 2 H and 2 C", "atoms_like_it_with_itself": 1, "bond_lengths_ang": {"H": [1.1, 1.1], "C": [1.52, 1.54]}, "height_over_the_clean_face's_outermost_heavy_atom_ang": 3.4, "binding_energy_eV": {"r²SCAN": 284.95, "RPBE": 285.0, "PBEsol": 284.88}, "shifts": [{"from": "free Si(nPr)(OMe)3's C bonded to 2 H and 2 C", "eV": {"r²SCAN": -0.77, "RPBE": -0.91, "PBEsol": -0.83}, "initial-state_part_in_r²SCAN_eV": 1.07, "final-state_part_in_r²SCAN_eV": -1.84}], "in_r²SCAN": {"bader_charge_without_and_with_the_hole_e": [0.04, -1.07], "species'_gain_of_bader_electrons_with_the_hole": 0.28, "correction_for_the_hole's_images_already_included_eV": -0.1}}, {"line": "C 1s", "atom": "C7", "which_is": "C in Si(nPr)(OMe)3, bonded to 3 H and C", "atoms_like_it_with_itself": 1, "bond_lengths_ang": {"H": [1.09, 1.09, 1.09], "C": [1.52]}, "height_over_the_clean_face's_outermost_heavy_atom_ang": 4.1, "doubt": "With a hole in every cell the work function is under 2 eV, so the species probably draws too many electrons. In one such test, putting the holes twice as far apart cut those by 30%, and the line by 0.11 eV.", "binding_energy_eV": {"r²SCAN": 285.06, "RPBE": 285.14, "PBEsol": 284.96}, "shifts": [{"from": "free Si(nPr)(OMe)3's C bonded to 3 H and C", "eV": {"r²SCAN": -0.52, "RPBE": -0.63, "PBEsol": -0.57}, "initial-state_part_in_r²SCAN_eV": 0.94, "final-state_part_in_r²SCAN_eV": -1.46}], "in_r²SCAN": {"bader_charge_without_and_with_the_hole_e": [0.11, -1.1], "species'_gain_of_bader_electrons_with_the_hole": 0.25, "correction_for_the_hole's_images_already_included_eV": -0.17}}, {"line": "Cu 2p3/2", "atom": "Cu8", "which_is": "surface Cu bonded to 9 Cu, and to O of the species", "atoms_like_it_with_itself": 2, "bond_lengths_ang": {"Cu": "2.53 to 2.56", "species O": [2.24]}, "height_over_the_clean_face's_outermost_heavy_atom_ang": 0.1, "binding_energy_eV": {"r²SCAN": 932.47, "RPBE": 932.47, "PBEsol": 932.46}, "shifts": [{"from": "the substrate's own line", "eV": {"r²SCAN": -0.33, "RPBE": -0.34, "PBEsol": -0.35}, "initial-state_part_in_r²SCAN_eV": -0.42, "final-state_part_in_r²SCAN_eV": 0.09}], "in_r²SCAN": {"bader_charge_without_and_with_the_hole_e": [0.13, 0.63], "correction_for_the_hole's_images_already_included_eV": 0.0}}], "agreement_of_the_functionals": {"shifts_whose_sign_they_agree_on": 5, "shifts_whose_sign_they_disagree_on": 0, "other_shifts_within_0.1_eV_of_zero_in_one_or_more": 3, "their_mean_span": "0.14 eV, or 41% of the shifts' mean size"}, "clean_face's_top_atoms'_binding_energies_in_r²SCAN_eV": ["Cu bonded to 9 Cu, 0.0 Å deep: 932.48", "Cu bonded to 12 Cu, 2.0 Å deep: 932.77"], "structure": {"about": "In Å, with z along the outward normal. The atoms with lines are numbered, and the rest of the species and the slab's nearest atoms follow.", "cell_ang": [[13.081, 0.0, 0.0], [-6.541, 11.329, 0.0], [0.0, 0.0, 22.0]], "atoms": ["Si1 0.00 0.00 0.00", "O2 1.18 -0.53 -1.03", "C3 2.31 -1.18 -0.41", "O4 0.60 1.12 1.02", "C5 -0.75 -1.39 0.95", "C6 -1.30 -2.48 0.01", "C7 -1.93 -3.65 0.73", "Cu8 1.13 -0.59 -3.27", "H -2.30 -4.39 0.02", "H -1.21 -4.15 1.39", "H -2.78 -3.32 1.35", "H -0.49 -2.84 -0.64", "H -2.03 -2.03 -0.68", "H -1.55 -1.01 1.60", "H 0.00 -1.82 1.63", "C -2.25 1.29 -0.41", "O -1.09 0.70 -1.03", "H -2.06 1.50 0.65", "H -3.11 0.62 -0.52", "H -2.47 2.23 -0.93", "C 1.23 2.30 0.52", "H 1.57 2.88 1.38", "H 2.08 2.06 -0.12", "H 0.52 2.91 -0.06", "H 2.40 -0.89 0.64", "H 2.21 -2.26 -0.49", "H 3.22 -0.86 -0.94", "Cu -1.08 0.68 -3.27", "Cu 3.32 -1.86 -3.39", "Cu 0.39 0.67 -5.34", "Cu 3.32 0.69 -3.38", "Cu 1.12 -3.13 -3.38", "Cu 0.40 -1.83 -5.37", "Cu 2.56 -0.58 -5.38", "Cu -1.08 -1.87 -3.38", "Cu 1.13 1.96 -3.37", "Cu -3.27 1.94 -3.39", "Cu -1.06 3.22 -3.38", "Cu -3.27 -0.60 -3.38", "Cu -3.26 -3.11 -3.36", "Cu -1.07 -4.37 -3.36", "Cu 5.48 -0.59 -3.36", "Cu -3.25 4.45 -3.36", "Cu -1.78 -0.57 -5.37"]}, "run_times": ["the ground state of a slab in VASP, in PBEsol and then RPBE and then r²SCAN (134 atoms): 6,103 s on 16 vCPUs (AMD EPYC).", "a core hole of a slab in VASP, in PBEsol and then RPBE and then r²SCAN, 8 runs (134 atoms): 3,838 to 7,203 s each on 16 vCPUs (AMD EPYC, Intel Xeon)."]}